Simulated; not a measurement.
{"formula": "Ba3CeVS6", "space_group": "R-3c", "property": "magnetic ground state among collinear orders", "method": {"name": "r²SCAN+rVV10", "program": "dft", "known_error": "On compounds of Ce, Yb and the actinides in our tests, it told rightly whether a magnet has a net moment or is an antiferromagnet in 29 of 41, and gave moments to 30 of 43 that have no magnetic order. Its competing phases and elements may have used any of our builds. Put on one zero, their energies agreed within 0.13 meV per atom in nine of ten, but about one magnetic run in fifty ended in another state."}, "notes": ["The moments are spins alone, and a site's is that within a sphere whose radius is about 0.4 of its atom's shortest bond.", "r²SCAN leaves the 4f electron of trivalent Ce at the Fermi level, which can make an insulator a metal. A partly filled 4f shell has several states in r²SCAN, and a calculation can end in one that is up to 0.1 eV per atom above the lowest.", "Beside the open 4f shell of trivalent Ce, Eu or Yb, the gap in r²SCAN+rVV10 usually opens at the 4f levels, and was 4 to 8 times too narrow in our tests on five oxides.", "The moment on Ce is the spin alone, without the orbital moment, which opposes the spin and is usually larger."], "caution": "Some of these results are doubtful; see the notes after them.", "structure": {"cell": {"a": 12.006, "c": 13.65}, "sites": [["Ba", "18e", 0.3767, 0, 0.25], ["Ce", "6a", 0, 0, 0.25], ["V", "6b", 0, 0, 0], ["S", "36f", 0.0244, 0.1785, 0.3879]], "relaxed_in": "r²SCAN+rVV10", "starting_structure": "a guess, made by putting other elements into another crystal's structure, and relaxing or resizing it with learned potentials"}, "values": {"magnetic_order": "ferromagnetic", "kind_of_order_is_decided_in_this_method": false, "net_moment_μB_per_formula_unit": 3.0, "magnetisation_T": 0.12, "site_moments_μB": {"Ce": 0.53, "V": 2.09}, "list_of_orders": [{"order": "spins opposed in none of the V–V pairs at 6.83 Å, 2/3 at 7.30 Å and none of the Ce–Ce pairs at 6.83 Å", "energy_meV_per_magnetic_atom": -0.2}, {"order": "parallel spins", "energy_meV_per_magnetic_atom": 0}, {"order": "spins opposed in all of the V–V pairs at 6.83 Å, 1/3 at 7.30 Å and all of the Ce–Ce pairs at 6.83 Å", "energy_meV_per_magnetic_atom": 30}]}, "ground_state": {"method": "r²SCAN+rVV10", "program": "dft", "energy_above_hull_meV_per_atom": 0}, "notes_on_the_results": {"notes": ["By their coarse meshes of k-points, the list's energies can be several meV off.", "The magnetic order is undecided, since the lowest states are too close to rank with confidence. One of them has opposed spins and no net moment, and the values are for another.", "No state is clearly lower than this one, of those found from nine collinear starts. The list's distances and energies, per Ce or V atom, are from rougher runs with fewer k-points, on the structure relaxed from parallel spins. With the full k-points, and relaxed only where that promised a gain, the best other state lies 0.2 meV per Ce or V atom lower. That is so slight that parallel spins are shown by convention. The list leaves out further states, from +31 up.", "The V ions lie on a symmetry axis and, by a rough count from the net moment, may have their d level partly filled, and no run started from a Jahn–Teller distortion that alternates from ion to ion. So r²SCAN+rVV10 could have missed a gap that needs such a distortion, or an order of the orbitals or charges."]}}